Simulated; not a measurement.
{"formula": "Sn3Te", "space_group": "P4/mmm", "property": "electric field gradients and quadrupole couplings", "method": {"name": "r²SCAN+rVV10", "program": "dft", "known_error": "In our tests on 74 crystals, 83 quadrupole couplings of various elements lay typically 10% from the measured ones, and within 25% four times in five, though small ones can be far off."}, "notes": ["The gradients are for atoms at rest. Vzz is the tensor's principal value of largest size. A site's number counts its element's sites in the structure's order.", "Spin–orbit coupling is left out, which can move the gradients at and beside Sn and Te. In our tests it moved some heavy elements' by next to nothing, and Bi's in Bi₂Se₃ by over half."], "caution": "Some of these results are doubtful; see the notes after them.", "values": {"sites": {"Sn1": {"Vzz_1e21_V_per_m2": -0.99, "asymmetry": 0.0, "Vzz_axis": "along c (towards a neighbouring Sn)"}, "Sn2": {"Vzz_1e21_V_per_m2": -21.3, "asymmetry": 0.0, "Vzz_axis": "along c (towards a neighbouring Sn)"}, "Sn3": {"Vzz_1e21_V_per_m2": 20.1, "asymmetry": 0.0, "Vzz_axis": "along c (towards a neighbouring Te)"}, "Te": {"Vzz_1e21_V_per_m2": -3.1, "asymmetry": 0.0}}}, "structure": {"cell": {"a": 4.361, "c": 6.198}, "sites": [["Sn", "1a", 0, 0, 0], ["Sn", "1b", 0, 0, 0.5], ["Sn", "1c", 0.5, 0.5, 0], ["Te", "1d", 0.5, 0.5, 0.5]], "relaxed_in": "r²SCAN+rVV10", "starting_structure": "a calculated one from the Alexandria database"}, "ground_state": {"method": "r²SCAN+rVV10", "program": "dft", "energy_above_hull_meV_per_atom": 67, "magnetic_order": "none"}, "notes_on_the_results": {"notes": ["At Sn1, a coarser mesh of k-points changes the gradient by 12%.", "By Löwdin's projections, Sn1's p orbital along the axis of Vzz holds 0.86 electrons, and the two across it 0.84 each on average; Sn2's p orbital along the axis of Vzz holds 0.87 electrons, and the two across it 0.65 each on average; Sn3's p orbital along the axis of Vzz holds 0.64 electrons, and the two across it 0.85 each on average. These counts move charge from anions to cations, so they compare only between sites with like neighbours, and to about 0.03 electron. In our tests such counts followed large changes of a gradient, but not always those of about 10%.", "At Te, a coarser mesh of k-points may change the gradient by up to a quarter, or by 0.04 × 10²¹ V/m² where it is small."]}, "run_times": {"this_property": ["r²SCAN+rVV10 single point with electric field gradients, 2 runs (4 atoms): 8 s (3,380 k-points) and 15 s (8,424 k-points) on 16 vCPUs (AMD EPYC).", "r²SCAN+rVV10 single point (4 atoms, 1,792 k-points): 24 s on 4 vCPUs (AMD EPYC).", "Together these used 7.7 vCPU-minutes."]}}